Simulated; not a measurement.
{"formula": "NaBaSc(BO3)2", "space_group": "R-3", "property": "orbital make-up of the electronic states", "method": {"name": "r²SCAN, with Löwdin's projections of the states", "program": "our DFT code", "known_error": "In our tests on 61 crystals, our DFT code and VASP agreed within 0.05 eV on a centre and 1 point on a share nine times in ten, but another choice of orbitals often changes a share by 10 to 60% of itself, and typically moves a centre by 0.1 eV, or by 0.3 for an early metal's d and 0.7 for a metal's p."}, "notes": ["Our DFT code projects the states on free atoms' orbitals, made orthogonal by Löwdin's method, and our own script averages over energy, so counts and shares are approximate.", "A shell's centre is the mean energy of the middle 80% of its filled states, over all its element's atoms, and its marks are the means around their 10% and 90% points. Its count includes its share of the bonds, so a formally empty shell has one too.", "What a shell has below the lowest energy that is counted, as in the 2s bands of N, O and F, is left out, so its count can be short.", "Energies are from the valence-band top, and states are counted down to −12 eV, or −17 for Ba 5p. A shell may have gaps between its marks, so its centre is a mean and needn't be a level. Weight in a distant band can pull a mark far out, and the centre too.", "The shares of the highest filled and the lowest empty state are means over any states that are degenerate with them. Those within 0.3 eV can differ, since a flatter band nearby can outweigh that state.", "The rest of the states lies in shells that aren't named, such as most elements' outer s, or in no orbital, as between the atoms. Most metals' empty p shells aren't projected on, so their neighbours' counts and shares take in part of that weight.", "The empty d shell of Ba is projected on for the shares, and not for the counts.", "The d shells of Ba and Sc are wide enough to take in part of the neighbours' states, so their weight in the filled states can be too high.", "These states are calculated without spin–orbit coupling, which would split Ba 5p.", "The remaining notes are on the crystal's structure and ground state.", "The gap in r²SCAN is typically 20 to 30% too narrow, by our tests."], "values": {"filled_shells": {"Ba 5p": {"electrons_per_atom": 5.9, "centre_eV": -10.56, "lower_mark_eV": -10.7, "upper_mark_eV": -9.2}, "Sc 3d": {"electrons_per_atom": 1.2, "centre_eV": -3.32, "lower_mark_eV": -5.8, "upper_mark_eV": -1.3}, "B 2p": {"electrons_per_atom": 1.1, "centre_eV": -4.32, "lower_mark_eV": -5.1, "upper_mark_eV": -3.3}, "O 2p": {"electrons_per_atom": 5.1, "centre_eV": -2.66, "lower_mark_eV": -5.5, "upper_mark_eV": -0.7}}, "shares_within_0.3_eV_of_the_valence_band_top_percent": {"O 2p": 97, "Ba 5d": 1, "Sc 3d": 1, "the rest": 2}, "shares_within_0.3_eV_of_the_conduction_band_bottom_percent": {"Sc 3d": 70, "Ba 5d": 7, "B 2p": 6, "O 2p": 5, "the rest": 13}, "shares_of_the_highest_filled_state_percent": {"O 2p": 99, "the rest": 1}, "shares_of_the_lowest_empty_state_percent": {"Sc 3d": 56, "B 2p": 5, "O 2p": 2, "Ba 5d": 2, "the rest": 34}}, "structure": {"cell": {"a": 5.242, "c": 34.639}, "sites": [["Na", "6c", 0, 0, 0.1235], ["Ba", "6c", 0, 0, 0.3969], ["Sc", "3a", 0, 0, 0], ["Sc", "3b", 0, 0, 0.5], ["B", "6c", 0, 0, 0.204], ["B", "6c", 0, 0, 0.2972], ["O", "18f", 0.0311, 0.5152, 0.37], ["O", "18f", 0.0336, 0.4703, 0.8702]], "relaxed_in": "r²SCAN", "starting_structure": "a calculated one from the Materials Project"}, "ground_state": {"method": "r²SCAN", "program": "our DFT code", "energy_above_hull_meV_per_atom": 0, "magnetic_order": "none"}, "notes_on_the_results": {"notes": ["The highest energy at which Ba 5p holds most of the states is −10.36 eV, and the next band begins 3.65 eV above that."]}, "run_times": {"this_property": ["Our DFT code, r²SCAN single point with density of states, 2 runs (22 atoms, 6×6×6 k-mesh, 12×12×12 k-mesh for the density of states): 48 to 58 s each on 16 vCPUs.", "Of these, the runs added for the analysis of the shells (methods run: r²SCAN) used 13 vCPU-minutes.", "Of these, the runs added for the analysis of the band edges (methods run: r²SCAN) used 15 vCPU-minutes.", "A calculation may also rest on runs that weren't added for it."]}}